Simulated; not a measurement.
{"material": "amorphous Ti₅₅Zr₄₅ oxide", "family": "amorphous high-κ oxides", "design": {"base": "Zr", "second": "Ti", "second_percent": 55, "third": null, "third_percent": 0, "fourth": null, "fourth_percent": 0, "nitrogen": 0}, "nominal_atomic_percent": {"O": 66.67, "Ti": 18.33, "Zr": 15.0}, "method": "One cell of this glass, which learned potentials quenched from the melt and DFT then relaxed. One cell's values scatter about the glass's. Springs kept the hot anions from pairing. So fast a quench leaves more disorder than a real glass has, and the composition may really crystallise or unmix. VASP then calculated the cells in r²SCAN+rVV10 at one k-point, without spin. A cell counts as relaxed if no force is over 0.15 eV/Å. A learned potential proposes how the ions follow a strain or a field, and directions in which it slides are pinned. That can leave one cell's modulus a fifth too high. The moduli are Voigt's averages, an upper bound. Neighbours are counted within 1.32 times the cation's usual distance to its three nearest anions, and their means are over the cations. The mean bond length averages each kind of bond's median. The formation energy is from the elements' crystals and molecules, whose runs had their own cutoff and k-meshes, with no correction. The electrons' responses are plain r²SCAN's. The spectrum is of independent electrons on a finer mesh, with the empty bands raised by HSE06's shift. Tauc's line is fitted where α is 30,000 to 200,000 per cm, and no gap is given where it ends well below the cells' lowest transitions. The index is at 633 nm, from ε∞ in a finite field, with that spectrum's dispersion.", "check_against_measurements": {"summary": "Against measurements on dense films and bulk glasses of oxides and oxynitrides, this method's mean error, and its root-mean-square error in a change, were: density 1% low and 5% (45 cases); Young's modulus 18% low and 21% (29 cases); index 1% high and 3% (34 cases); dielectric constant κ 3% low and 37% (76 cases); Tauc gap 13% low and 23% (31 cases, and 1 with no value). Over amorphous materials of all sorts, they were 1% high and 2% for 50 bond lengths, and 1% high and 13% for 53 coordination numbers. No formation energy or thermal conductivity was compared.", "properties": {"density": {"bar": "met", "least_change_taken_as_resolved": "12%"}, "Young's modulus": {"bar": "missed, with an error in a change of 21% (23% among films), against a bar of 11% and 64% for predicting no change", "least_change_taken_as_resolved": "26%"}, "refractive index": {"bar": "missed, with an error in a change of 4.1% among films, against a bar of 3.5% and 19% for predicting no change", "least_change_taken_as_resolved": "7%"}, "dielectric constant κ": {"bar": "missed, with an error in a change of 37% (45% among films), against a bar of 15% and 90% for predicting no change", "least_change_taken_as_resolved": "57%"}, "Tauc gap": {"bar": "missed, with an error in a change of 23%, against a bar of 9% and 39% for predicting no change", "least_change_taken_as_resolved": "26%"}, "mean bond length": {"bar": "missed, with an error in a change of 2.7% among films, against a bar of 2% and 22% for predicting no change", "least_change_taken_as_resolved": "4%"}, "mean coordination number": {"bar": "missed, with an error in a change of 13% (15% among films), against a bar of 10% and 69% for predicting no change", "least_change_taken_as_resolved": "17%"}}}, "known_limit": "In the comparison with measurements, five of nine films with much La or Zr had a calculated κ of 1.6 to 1.8 times the measured one, though two of LaLuO₃ had a third too little. So a rise in κ that comes from adding either may not be real.", "atoms_in_the_cell": {"O": 66, "Ti": 18, "Zr": 15}, "density_g_per_cm3": 4.614, "youngs_modulus_gpa": 141.44, "mean_coordination": 6.061, "mean_bond_length_angstrom": 2.038, "formation_energy_ev_per_atom": -3.48, "static_dielectric_constant": 23.115, "refractive_index": 2.287, "tauc_gap_ev": 4.252, "bulk_modulus_gpa": 132.964, "shear_modulus_gpa": 53.466, "electronic_dielectric_constant": 4.984, "hse06_gap_between_levels_at_gamma_ev": 4.441, "failures": [], "structure_from_the_learned_potential": {"cubic_cell_side_angstrom": 10.577, "positions_angstrom": {"O": [[0.558, 6.209, 4.936], [3.889, 2.965, 7.644], [5.025, 3.684, 10.492], [1.43, 4.011, 7.135], [8.488, 6.32, 5.562], [3.545, 8.75, 9.347], [10.438, 3.505, 4.126], [2.537, 0.379, 3.53], [6.277, 8.137, 9.852], [1.787, 8.463, 4.862], [5.761, 1.688, 2.76], [3.661, 7.097, 7.179], [1.944, 1.725, 5.863], [5.6, 9.682, 7.646], [0.572, 5.318, 9.068], [4.668, 2.809, 5.092], [7.389, 0.623, 1.164], [8.641, 7.261, 8.416], [6.952, 3.504, 7.597], [8.919, 1.824, 8.752], [0.973, 2.472, 2.082], [4.233, 4.675, 2.448], [4.705, 0.261, 4.741], [4.146, 6.951, 0.494], [7.229, 2.745, 10.414], [2.112, 8.376, 2.247], [5.759, 1.238, 9.156], [4.775, 8.703, 2.43], [3.582, 6.88, 3.867], [2.616, 10.429, 7.408], [6.286, 7.241, 7.277], [7.901, 9.676, 6.773], [2.605, 3.037, 3.908], [3.287, 5.38, 8.942], [0.933, 1.742, 8.672], [8.753, 2.666, 1.92], [1.454, 5.252, 2.448], [8.55, 4.848, 9.211], [1.924, 10.218, 0.57], [6.125, 5.005, 5.889], [0.038, 9.637, 6.794], [6.068, 5.487, 8.976], [6.51, 1.337, 6.535], [10.451, 7.58, 2.7], [7.435, 10.373, 4.485], [8.998, 5.353, 3.308], [0.99, 7.136, 7.4], [6.408, 6.833, 3.772], [9.472, 8.532, 4.824], [9.753, 0.447, 3.57], [10.14, 0.451, 0.619], [8.035, 9.832, 9.606], [9.625, 5.678, 0.788], [8.036, 8.513, 1.753], [9.325, 4.283, 6.766], [0.087, 8.012, 10.382], [2.273, 3.652, 0.197], [5.047, 10.262, 0.372], [3.227, 5.126, 5.902], [7.583, 2.862, 4.519], [5.08, 8.571, 5.317], [10.137, 1.249, 5.904], [10.254, 3.042, 10.541], [6.69, 5.59, 1.194], [3.388, 1.591, 9.852], [3.591, 2.043, 1.766]], "Ti": [[6.338, 3.124, 5.755], [3.015, 3.297, 6.105], [2.741, 3.799, 2.12], [1.478, 6.882, 3.356], [9.167, 10.261, 5.442], [3.603, 3.552, 9.433], [7.047, 9.398, 0.489], [8.884, 1.729, 0.157], [0.435, 8.025, 5.95], [1.05, 0.675, 7.16], [7.387, 8.638, 8.273], [9.883, 6.406, 9.764], [6.896, 4.611, 10.317], [7.15, 1.852, 8.227], [4.006, 1.668, 3.639], [2.173, 5.755, 7.485], [9.731, 4.974, 5.076], [6.085, 10.097, 5.856]], "Zr": [[4.119, 10.554, 8.686], [0.232, 9.13, 1.324], [5.418, 1.707, 0.666], [10.325, 3.554, 8.417], [0.795, 1.707, 4.103], [3.582, 9.157, 4.035], [3.538, 8.889, 0.801], [7.78, 1.368, 3.157], [8.377, 7.258, 3.523], [1.465, 1.628, 0.245], [10.142, 4.153, 1.985], [7.614, 5.593, 7.39], [4.696, 7.034, 8.934], [4.843, 6.542, 5.583], [5.12, 6.459, 2.237]]}}, "structure_relaxed_by_dft": {"cubic_cell_side_angstrom": 10.575, "positions_angstrom": {"O": [[0.53, 6.216, 4.926], [3.978, 3.002, 7.568], [5.048, 3.684, 10.399], [1.485, 3.979, 7.213], [8.411, 6.24, 5.529], [3.619, 8.806, 9.279], [10.456, 3.521, 4.141], [2.457, 0.394, 3.491], [6.325, 8.111, 9.796], [1.745, 8.453, 4.823], [5.761, 1.738, 2.739], [3.665, 7.081, 7.173], [1.965, 1.738, 5.827], [5.69, 9.608, 7.626], [0.549, 5.321, 9.102], [4.609, 2.841, 4.998], [7.404, 0.586, 1.193], [8.653, 7.241, 8.358], [7.145, 3.221, 7.463], [8.856, 1.86, 8.886], [1.0, 2.491, 2.069], [4.214, 4.692, 2.367], [4.678, 0.228, 4.579], [4.138, 6.973, 0.429], [7.257, 2.89, 0.28], [2.105, 8.352, 2.194], [6.038, 1.258, 9.173], [4.762, 8.702, 2.373], [3.53, 6.877, 3.823], [2.736, 10.537, 7.41], [6.349, 7.254, 7.206], [7.974, 10.217, 7.04], [2.575, 3.064, 3.866], [3.288, 5.39, 8.939], [0.928, 1.736, 8.706], [8.887, 2.532, 2.099], [1.411, 5.265, 2.415], [8.527, 4.807, 9.204], [1.936, 10.222, 0.532], [6.055, 4.954, 5.967], [0.141, 9.674, 6.774], [6.065, 5.428, 8.872], [6.035, 1.282, 6.464], [10.41, 7.673, 2.765], [7.425, 10.284, 4.566], [8.978, 5.352, 3.295], [0.969, 7.122, 7.4], [6.346, 6.804, 3.801], [9.353, 8.494, 5.032], [9.743, 0.394, 3.709], [10.155, 0.475, 0.67], [8.105, 9.745, 9.676], [9.562, 5.681, 0.783], [7.93, 8.484, 1.821], [9.404, 4.331, 6.791], [0.058, 8.013, 10.387], [2.284, 3.643, 0.15], [5.086, 10.28, 0.312], [3.169, 5.154, 5.856], [7.577, 2.74, 4.62], [4.946, 8.58, 5.316], [10.149, 1.325, 6.012], [10.226, 3.066, 0.019], [6.652, 5.702, 1.124], [3.476, 1.611, 9.803], [3.578, 2.049, 1.723]], "Ti": [[6.268, 3.088, 5.785], [3.012, 3.325, 6.053], [2.711, 3.822, 2.068], [1.457, 6.889, 3.343], [9.215, 10.32, 5.55], [3.616, 3.546, 9.352], [7.038, 9.376, 0.519], [8.849, 1.737, 0.23], [0.424, 8.013, 5.954], [1.124, 0.704, 7.175], [7.403, 8.628, 8.293], [9.857, 6.414, 9.771], [6.889, 4.622, 10.317], [7.297, 1.42, 7.948], [3.981, 1.69, 3.581], [2.17, 5.749, 7.49], [9.724, 4.957, 5.072], [5.988, 10.107, 5.772]], "Zr": [[4.27, 0.032, 8.656], [0.25, 9.153, 1.318], [5.459, 1.762, 0.665], [10.298, 3.552, 8.469], [0.79, 1.714, 4.09], [3.511, 9.156, 3.957], [3.542, 8.909, 0.727], [7.749, 1.307, 3.203], [8.339, 7.247, 3.586], [1.48, 1.632, 0.242], [10.117, 4.149, 1.988], [7.603, 5.516, 7.37], [4.715, 7.018, 8.899], [4.825, 6.539, 5.552], [5.093, 6.484, 2.203]]}}, "run_times": ["melt and quench on the learned potential PET-MAD-S 1.6 (with VASP's single points, to correct its pressure), 6 runs (99 to 102 atoms): 6,409 to 12,103 s each on 4 vCPUs (AMD EPYC).", "r²SCAN+rVV10 relaxation in VASP, 6 runs (99 to 102 atoms): 828 to 2,862 s each on 16 vCPUs (AMD EPYC, Intel Xeon).", "r²SCAN response to a field in VASP, 4 runs (99 to 102 atoms): 1,087 to 2,341 s each on 16 vCPUs (AMD EPYC, Intel Xeon).", "r²SCAN+rVV10 force constants in VASP, 4 runs (99 to 102 atoms): 510 to 1,235 s each on 16 vCPUs (AMD EPYC, Intel Xeon).", "r²SCAN+rVV10 elastic constants in VASP, 6 runs (99 to 102 atoms): 1,391 to 4,184 s each on 16 vCPUs (AMD EPYC).", "HSE06 levels in VASP, 4 runs (99 to 102 atoms): 283 to 403 s each on 16 vCPUs (AMD EPYC, Intel Xeon).", "r²SCAN optical spectrum in VASP, 4 runs (99 to 102 atoms): 512 to 1,194 s each on 16 vCPUs (AMD EPYC, Intel Xeon)."]}